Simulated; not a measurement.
{"film": "amorphous In–Zn oxide (In:Zn = 5:1)", "defect": "an oxygen vacancy", "method": "Plane-wave PAW DFT in VASP 6.6.1, with the potentials In_d, Ga_d_GW, Zn, O and H, at 450 eV, in a periodic amorphous cell of about 72 metal atoms, made self-consistent at the one k-point (¼, ¼, ¼). Each run begins with a rough one in PBEsol, which in a charged cell gives a BRMIX warning, as it starts from neutral atoms. Every run is a single point at a structure that r²SCAN relaxed in our DFT code, in a cell that a learned potential had quenched. A defect's structure is a minimum from a search about one site. It needn't be the lowest there, nor its charge the stable one. The cell has one defect for about 100 O, and a uniform background cancels any charge. Its O are matched to the perfect film's by the least movement, which also names any vacant site, and a distance from the defect is from the nearest of that site and its H. r²SCAN and LAK are meta-GGAs, and HSE06 is a screened hybrid. A quadrupole coupling, as NMR sees it, is C_Q = eQV_zz/h, where V_zz is the largest principal value in size of the electric field gradient at the nucleus, with the atoms at rest and no spin. η is that tensor's asymmetry, from 0 to 1, and near 1 the sign of C_Q means little. Q is 2.85783 for ²H, −25.58 for ¹⁷O, 772 for ¹¹⁵In, 107 for ⁷¹Ga and 122 for ⁶⁷Zn, in mb (Pyykkö, Mol. Phys. 116, 1328, 2018), the last good to 8%. The cores are frozen, so their polarisation is left out. The atoms described are any H, any hydroxyl's O, the nearest metal to any H on metal and, where electrons are trapped, the nearby metal or pair of metals whose spheres gain most s electrons in r²SCAN. Beside an H, those must also match the metals that hold the electrons in our DFT code. If that leaves no O or no metal, the most changed one is added, which is that within 4 Å whose 1s level the defect moves most, up or down. In, Ga and Zn count as bonded to O within 2.65, 2.35 and 2.5 Å, and to H within 2.45, 2.2 and 2.25, and H to O within 1.3.", "film's_making": "The film is modelled by 7 cubic, periodic and stoichiometric cells of 174 atoms, with no surface and no hydrogen of their own. A learned potential cooled each from a melt, at 30 K/ps from 1,900 to 700 K, at no pressure. Most compositions were cooled more slowly, but those like this one then tend to crystallise. 1 more of this film's cells was dropped for beginning to crystallise. r²SCAN relaxed the cells to zero pressure, though a cube keeps a shear stress of about 1 GPa, and aged them: it put a vacancy (neutral, and +2) or a proton at each O, or a hydride beside each metal atom, relaxed, undid that and relaxed again, and kept any form that was over 0.04 eV lower with no O–O or metal–metal bond. A wider search can still find lower ones. A sputtered or ALD film isn't made so, and its structure may differ.", "known_errors": "Against PySCF's r²SCAN with all electrons in 11 small molecules, the gradients at In, Ga and Zn were on average 10 to 12% too small with the usual potentials, and 2 to 4% with semicore ones, which free the next s and p shells. With either they were about 4% too small at O, and 3% too large at H. In four cells of amorphous InGaZnO₄, semicore potentials raised In's by 10%, Ga's by 9% and Zn's by 4%. No value here is corrected for that. In five defects' cells with the usual potentials, a cutoff of 600 eV or four k-points moved an element's in r²SCAN by under 1% on average. No larger cell was tried, and no second code has repeated a film.", "lab_check": "Against seven measured couplings of Zn, Ga and O in crystalline oxides and hydroxides, r²SCAN's median miss was 20%, which misses our bar of 15%, LAK's 20% and HSE06's 18%. r²SCAN's were 20 to 26% too small at three Ga, 43% at the one Zn, and up to 17% too large at three O. With semicore potentials, which we tried afterwards, its median miss was 18%. We found none at In or H, or in a film.", "series": "Quadrupole couplings: oxygen vacancies in amorphous In–Zn oxide (In:Zn = 5:1)", "cell": {"name": "cell 1, site 137", "atoms_with_no_defect": "In60 Zn12 O102", "side_Å": 13.3, "film's_density_g/cm³": 6.63}, "charge": "+2", "metals_about_the_vacant_site_in_the_perfect_film": "In3", "atoms_within_4_Å_of_the_defect_or_described_below,_by_their_numbers_in_this_cell,_xyz_in_Å": "the vacant site: 0.00 0.00 0.00; O 141: -0.80 -1.41 0.53; In 42: 1.49 -1.31 -0.11; O 114: 1.98 0.81 -0.09; In 35: -0.98 0.08 2.03; In 39: -1.91 1.68 -1.01; O 145: -1.97 -0.26 -1.93; O 164: -2.57 0.86 0.77; O 73: 1.62 -0.59 2.28; O 138: -0.37 3.04 -0.14; O 158: -0.04 1.87 2.62; O 89: 1.01 -2.55 -1.70; In 52: 2.11 1.43 1.99; In 21: -2.73 -1.80 -0.67; In 6: -0.46 -3.08 1.81; O 133: 1.46 -3.20 0.96; In 3: 2.31 2.98 -0.75; O 97: -0.55 -1.44 3.60", "nuclei": [{"nucleus": "¹⁷O of atom 141", "is": "the most changed O within 4 Å", "neighbours_(and_how_many_O_each_metal_has)": "In at 2.11 Å (5 O), In at 2.13 Å (6 O), In at 2.30 Å (5 O), In at 2.38 Å (6 O)", "from_the_defect_Å": 1.7, "in_the_perfect_film": "Zn at 2.07 Å (5 O), In at 2.08 Å (5 O), In at 2.10 Å (6 O), In at 2.20 Å (6 O)", "moved_from_there_Å": 1.21, "in_the_perfect_film_in_r²SCAN": {"C_Q_MHz": 3.97, "η": 0.76}, "C_Q_MHz": {"r²SCAN": -2.25, "LAK": -2.23, "HSE06": -2.3}, "η": {"r²SCAN": 0.36, "LAK": 0.35, "HSE06": 0.36}}, {"nucleus": "¹¹⁵In of atom 21", "is": "the most changed metal within 4 Å", "neighbours": "O at 2.12, 2.15, 2.20, 2.21 and 2.30 Å; nearest metal In at 3.16 Å", "from_the_defect_Å": 3.34, "in_the_perfect_film": "O at 2.08, 2.12, 2.14, 2.15 and 2.28 Å; nearest metal In at 3.18 Å", "moved_from_there_Å": 0.22, "in_the_perfect_film_in_r²SCAN": {"C_Q_MHz": 224, "η": 0.51}, "C_Q_MHz": {"r²SCAN": -230, "LAK": -225, "HSE06": -245}, "η": {"r²SCAN": 0.64, "LAK": 0.63, "HSE06": 0.63}}], "other_atoms_within_4_Å": {"columns": "the atom (and its neighbours), its distance from the defect in Å, C_Q in MHz in the perfect film in r²SCAN, the same here in r²SCAN, LAK and HSE06, and η here in r²SCAN", "rows": ["In 42 (6 O) 1.99 140 -196 -193 -209 0.62", "O 114 (In4) 2.14 2.87 -3.49 -3.29 -3.67 0.21", "In 35 (5 O, was 6 O) 2.25 236 -139 -139 -145 0.81", "In 39 (5 O) 2.74 -231 362 356 380 0.87", "O 145 (In3) 2.77 3.71 4.07 3.84 4.16 0.53", "O 164 (In3) 2.82 5.37 -2.65 -2.47 2.87 0.99", "O 73 (In4) 2.86 2.70 -1.54 -1.48 -1.59 0.36", "O 138 (In3, was In4) 3.07 2.10 -2.06 1.97 -2.18 0.98", "O 158 (In4) 3.22 2.95 -3.01 -2.91 -3.12 0.69", "O 89 (In3) 3.23 4.73 5.73 5.25 6.00 0.86", "In 52 (6 O) 3.24 336 307 304 321 0.40", "In 6 (6 O) 3.60 -185 205 202 214 0.69", "O 133 (In4) 3.65 2.20 2.27 2.18 2.31 0.78", "In 3 (5 O) 3.84 -266 -354 -352 -373 0.17", "O 97 (In5) 3.91 2.29 2.63 2.60 2.67 0.17"]}, "run_times": ["r²SCAN ground state, with core levels and field gradients, in VASP, 2 runs (173 to 174 atoms): 657 to 740 s each on 16 vCPUs (AMD EPYC).", "LAK ground state, with core levels and field gradients, in VASP (173 atoms): 873 s on 16 vCPUs (AMD EPYC).", "HSE06 ground state, with core levels and field gradients, in VASP (173 atoms): 3,262 s on 16 vCPUs (AMD EPYC)."]}